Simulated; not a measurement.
{"formula": "BaCu2ZrS4", "space_group": "I222", "property": "electronic permittivity and Born charges", "method": {"name": "HSE06 perturbation theory, with the ions held, on the structure from r²SCAN", "program": "dft", "known_error": "In our tests of HSE06 on 19 crystals without moments, the electronic permittivity was typically 2% from the measured one, and at worst 35% too low."}, "notes": ["The indices and the reflectance, at normal incidence, hold well below the gap and above the vibrations, and the polarisability is by Clausius and Mossotti's relation. A single permittivity is a mean over directions, and the single index and the reflectance follow from the mean electronic permittivity. The principal indices are listed lowest first, and the birefringence is their spread.", "Tensors have x along a and y in the plane of a and b, and a Born tensor is that of the atom at its site's listed position, with a row for each direction of the field.", "The structure's stability wasn't tested in HSE06.", "The remaining notes are on the crystal's structure and ground state.", "r²SCAN puts Cu's and Ag's filled d levels too high, so such a compound's gap is typically 0.6 to 1.1 eV too narrow, and can close."], "caution": "Some of these results are doubtful; see the notes after them.", "values": {"electronic_permittivity": 5.62, "refractive_index": 2.37, "principal_refractive_indices": [2.307, 2.366, 2.439], "birefringence": 0.132, "reflectance_below_the_gap": 0.165, "electronic_polarisability_Å3_per_formula_unit": 28.0, "electronic_permittivity_tensor": [[5.95, 0, 0], [0, 5.32, 0], [0, 0, 5.6]], "born_charges_e": [{"site": "Ba", "mean": 2.78, "tensor": [[2.13, 0, 0], [0, 3.0, 0], [0, 0, 3.21]]}, {"site": "Cu", "mean": 0.62, "tensor": [[0.49, -0.09, 0], [-0.05, 0.78, 0], [0, 0, 0.58]]}, {"site": "Zr", "mean": 3.68, "tensor": [[4.49, 0, 0], [0, 2.68, 0], [0, 0, 3.86]]}, {"site": "S", "mean": -1.92, "tensor": [[-1.9, -0.79, 0.39], [-0.57, -1.81, 0.55], [0.31, 0.54, -2.06]]}]}, "structure": {"cell": {"a": 6.176, "b": 7.505, "c": 8.335}, "sites": [["Ba", "2a", 0, 0, 0], ["Cu", "4j", 0, 0.5, 0.1497], ["Zr", "2c", 0, 0, 0.5], ["S", "8k", 0.2252, 0.1794, 0.3236]], "relaxed_in": "r²SCAN", "starting_structure": "a calculated one from the Alexandria database"}, "ground_state": {"method": "r²SCAN", "program": "dft", "energy_above_hull_meV_per_atom": 93, "magnetic_order": "none"}, "notes_on_the_results": {"notes": ["Where the gap without exact exchange is narrow or closed, as it is here, HSE06's electronic permittivity can be far off."]}, "run_times": {"this_property": ["HSE06 single point (8 atoms, 3×3×3 k-mesh): 9 s on 16 vCPUs (AMD EPYC).", "HSE06 DFPT permittivity and Born charges with their ground state (8 atoms, 3×3×3 k-mesh, further k-points of its own for the field's response): 78 s on 16 vCPUs (Intel Xeon).", "Together these used 23 vCPU-minutes."]}}